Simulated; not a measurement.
{"formula": "La6Ir3Sb", "space_group": "P2_1/m", "property": "Bader charges", "method": {"name": "r²SCAN, with Bader's analysis of the density", "program": "our DFT code", "known_error": "In our tests on over 100 crystals, our DFT code's and VASP's mean charges of an element differed by 0.01 e in the median, and by about 0.3 e at most, in perchlorates, where our DFT code's match a calculation with all the electrons."}, "notes": ["Sites are numbered by element in the order of the structure's list, and are given only where an element's atoms differ by 0.05 e or more.", "A Bader charge is not an oxidation state: in a salt it's usually smaller, and in an alloy it also counts how the atoms share the space.", "Our own script averages the atoms' charges, and gives any maximum of the density on a bond between two like atoms of a non-metal or metalloid to those atoms.", "Electrons between the atoms, as in an electride, count as an atom's unless the density has a maximum there.", "The values leave out spin–orbit coupling."], "values": {"mean_charges_e": {"La": 1.31, "Ir": -2.05, "Sb": -1.68}, "charges_of_unlike_sites_e": {"La1": 1.2, "La2": 1.31, "La3": 1.42, "La4": 1.32, "La5": 1.27, "La6": 1.32, "Ir1": -2.03, "Ir2": -2.03, "Ir3": -2.11}, "mean_basin_volumes_Å3": {"La": 25.8, "Ir": 35.7, "Sb": 44.1}}, "structure": {"cell": {"a": 11.971, "b": 4.325, "c": 12.371, "beta": 107.37}, "sites": [["La", "2e", 0.0327, 0.25, 0.3961], ["La", "2e", 0.1055, 0.25, 0.9464], ["La", "2e", 0.359, 0.25, 0.5421], ["La", "2e", 0.5801, 0.25, 0.9119], ["La", "2e", 0.7182, 0.25, 0.2308], ["La", "2e", 0.7906, 0.25, 0.7386], ["Ir", "2e", 0.0414, 0.25, 0.1666], ["Ir", "2e", 0.3432, 0.25, 0.9176], ["Ir", "2e", 0.8169, 0.25, 0.5025], ["Sb", "2e", 0.4449, 0.25, 0.3085]], "relaxed_in": "r²SCAN", "starting_structure": "a calculated one from the Alexandria database"}, "ground_state": {"method": "r²SCAN", "program": "our DFT code", "energy_above_hull_meV_per_atom": 6, "magnetic_order": "none"}, "run_times": {"this_property": ["Our DFT code, r²SCAN single point with Bader charges (20 atoms, 144 k-points): 22 s on 16 vCPUs (AMD EPYC)."]}}